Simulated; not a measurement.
{"formula": "Rb2TcI6", "space_group": "Fm-3m", "property": "magnetic ground state among collinear orders", "method": {"name": "r²SCAN+rVV10", "program": "dft", "known_error": "On insulators without a U in our tests, it told rightly whether a magnet has a net moment or is an antiferromagnet in 124 of 135, missed measured ordered moments by 0.4 μB on average, and gave an order to 9 of 22 that really have none. Its competing phases and elements may have used any of our builds. Put on one zero, their energies agreed within 0.13 meV per atom in nine of ten, but about one magnetic run in fifty ended in another state."}, "notes": ["The moments are spins alone, and a site's is that within a sphere whose radius is about 0.4 of its atom's shortest bond. That holds only a third to three quarters of a 4d or 5d ion's spin.", "The values with spin–orbit coupling rest on a further run, with no atom moved and the spins started along c. All the others leave it out.", "Without a U, the gap in r²SCAN+rVV10 of a compound with moments on an open d shell can be several times too narrow.", "With spin–orbit coupling a gap in r²SCAN+rVV10 is usually too narrow, so it needn't be nearer the real one than the gap without."], "caution": "Some of these results are doubtful; see the notes after them.", "values": {"magnetic_order": "antiferromagnetic", "kind_of_order_is_decided_in_this_method": true, "net_moment_μB_per_formula_unit": 0.0, "site_moments_μB": {"Tc": [2.35, -2.35]}, "with_spin_orbit": {"sizes_of_spin_moments_μB": {"Tc": 2.34}}, "without_it_on_the_same_k_points": {"sizes_of_spin_moments_μB": {"Tc": 2.35}}, "list_of_orders": [{"order": "the ground state's order (spins opposed in 2/3 of the Tc–Tc pairs at 7.96 Å)", "energy_meV_per_magnetic_atom": -16.5}, {"order": "spins opposed in half of the Tc–Tc pairs at 7.96 Å", "energy_meV_per_magnetic_atom": -12.6}, {"order": "parallel spins", "energy_meV_per_magnetic_atom": 0}, {"order": "no moments", "energy_meV_per_magnetic_atom": 1360}]}, "structure": {"cell": {"a": 11.253}, "sites": [["Rb", "8c", 0.25, 0.25, 0.25], ["Tc", "4a", 0, 0, 0], ["I", "24e", 0.2432, 0, 0]], "relaxed_in": "r²SCAN+rVV10", "starting_structure": "a calculated one from the Materials Project"}, "ground_state": {"method": "r²SCAN+rVV10", "program": "dft", "energy_above_hull_meV_per_atom": 0}, "notes_on_the_results": {"notes": ["By their coarse meshes of k-points, the list's energies can be several meV off.", "Spins are opposed in 2/3 of the Tc–Tc pairs at 7.96 Å and in none at 11.25 Å. The spins form alternating (100) layers, 5.6 Å apart. With its spins parallel, the net moment is 3.00 μB per formula unit, which counts the spin outside the spheres too.", "This is the lowest state found from four collinear starts. The list's distances and energies, per Tc, are from rougher runs with fewer k-points, on the structure relaxed from parallel spins. With the two compared states relaxed and with the full k-points, this state lies 16.1 meV per Tc below parallel spins. In the list, the state at +1360 is a metal.", "In its magnetic order, a distortion strains the crystal by up to 0.2%, which is averaged out in the structure that is given.", "The ground state's band edges weren't searched for again with spin–orbit coupling, so its gap with that may be too wide."]}}